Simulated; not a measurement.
{"formula": "SrCa7Mn6Ti2O23", "space_group": "P1", "property": "magnetic moments under pressure", "method": {"name": "r²SCAN+U (U = 1.7 eV on Mn and 1.4 eV on Ti), from cells of slightly less and more volume with the shape and atoms relaxed, at 0 K", "program": "dft", "known_error": "In our tests of r²SCAN on three strongly magnetic metals, the net moment's fall with pressure was within 12% of the measured one in two of them, but three times too small in YFe₂, and in 29 crystals whose d ln m/d ln V was 1 or more, another meta-GGA found no magnetic order in half, and typically differed by a factor of two in the rest."}, "notes": ["The remaining notes are on the crystal's structure and ground state.", "r²SCAN+U can choose the wrong magnetic order, or give one to a crystal that really has none."], "caution": "The crystal's structure or ground state is in some doubt; see the notes after the results.", "values": {"log_moment_slope_with_log_volume": 0.46, "hydrostatic_bulk_modulus_GPa": 169}, "structure": {"cell": {"a": 7.531, "b": 7.554, "c": 7.613, "alpha": 89.93, "beta": 89.92, "gamma": 89.48}, "sites": [["Sr", "1a", 0.0026, 0.0011, 0.0015], ["Ca", "1a", 0.0203, 0.5184, 0.4859], ["Ca", "1a", 0.0238, 0.024, 0.4926], ["Ca", "1a", 0.5033, 0.4879, 0.0075], ["Ca", "1a", 0.5236, 1.0007, 0.002], ["Ca", "1a", 0.5351, 0.0331, 0.4978], ["Ca", "1a", 0.5596, 0.5092, 0.4986], ["Ca", "1a", 0.9913, 0.4773, 0.0048], ["Mn", "1a", 0.2677, 0.259, 0.2506], ["Mn", "1a", 0.2704, 0.7537, 0.2558], ["Mn", "1a", 0.7648, 0.2575, 0.2508], ["Mn", "1a", 0.7644, 0.7579, 0.2474], ["Mn", "1a", 0.7664, 0.2587, 0.7489], ["Mn", "1a", 0.7689, 0.7565, 0.7504], ["Ti", "1a", 0.2667, 0.2608, 0.7523], ["Ti", "1a", 0.2769, 0.7456, 0.7264], ["O", "1a", 0.0137, 0.2311, 0.7752], ["O", "1a", 0.0162, 0.2304, 0.2272], ["O", "1a", 0.0179, 0.7889, 0.2861], ["O", "1a", 0.0186, 0.7905, 0.7145], ["O", "1a", 0.2303, 0.5086, 0.2028], ["O", "1a", 0.2334, 0.2843, 0.5018], ["O", "1a", 0.2343, 0.5139, 0.8147], ["O", "1a", 0.2996, 1.0001, 0.737], ["O", "1a", 0.298, 0.0052, 0.2864], ["O", "1a", 0.3014, 0.2221, 0.0082], ["O", "1a", 0.3079, 0.6905, 0.5054], ["O", "1a", 0.5136, 0.7316, 0.1924], ["O", "1a", 0.5145, 0.2937, 0.2842], ["O", "1a", 0.5184, 0.2943, 0.7215], ["O", "1a", 0.5193, 0.7234, 0.7994], ["O", "1a", 0.7196, 0.7814, 0.4986], ["O", "1a", 0.73, 0.0079, 0.7772], ["O", "1a", 0.7326, 0.0084, 0.2233], ["O", "1a", 0.7398, 0.2854, 0.9996], ["O", "1a", 0.7884, 0.2259, 0.5002], ["O", "1a", 0.7952, 0.5083, 0.2791], ["O", "1a", 0.8045, 0.5081, 0.7132], ["O", "1a", 0.8145, 0.7301, 0.9986]], "relaxed_in": "r²SCAN+U (U = 1.7 eV on Mn and 1.4 eV on Ti)", "starting_structure": "a calculated one from the Alexandria database"}, "ground_state": {"method": "r²SCAN+U", "program": "dft", "energy_above_hull_meV_per_atom": 41, "magnetic_order": "ferromagnetic", "kind_of_order_is_decided_in_this_method": false}, "notes_on_the_results": {"notes": ["With 2% less and more volume (steps of 0.02 in ln V), and the shape and atoms relaxed, in the same magnetic order, the pressure changes by +3.54 and −3.21 GPa, which is a bulk modulus of 169 GPa. Each 1% of volume changes a by 0.31%, b by 0.30% and c by 0.40%, and the angles too.", "The integral of the spin density's size, which is 0.57 μB per atom, changes by −0.87% when squeezed and by +0.97% when stretched, so d ln m/d ln V is 0.46. The net moment doesn't change.", "The remaining notes are on the crystal's structure and ground state.", "The magnetic order is undecided, since the lowest states are too close to rank with confidence.", "The ground state's Fermi level lies about 0.7 eV above a gap of about 0.3 eV, with 1 electron between them for every 39 atoms.", "The crystal comes out as a metal with its U, which suits insulators: a U favours moments, and an order of charges or orbitals that would open a gap can be missed."]}, "run_times": {"this_property": ["r²SCAN+U relaxation in a fixed cell, 9 runs (39 atoms, 200 k-points, spin-polarised): from 6.0 min to 52 min (both of those: 5 steps) on 16 vCPUs, summing to 3.6 h."]}}